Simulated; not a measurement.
{"series": "A molecule breaks one of a surface atom's bonds (the etchant: HCl; the proton's relay: none; the surface: Si(111), with one H on each top Si atom; the site: 1; the bond: to *Si (a back bond); the atom's bonds to the solid: 3)", "what_changes": "the atom's end groups", "about": "These values are gathered from the members' own records, and the series may have further members that aren't given here. A pair of members is compared in the methods that have both. The methods disagree on it if two put it in opposite orders, each by more than any stated margin, and it's otherwise too close to tell if one is within that margin. Signs are counted likewise. A percentage is null where the mean size is within the margin. Agreement between methods doesn't show that they're right.", "quantities": [{"quantity": "the barrier from the lowest earlier minimum on the surface to the saddle, in eV", "methods_and_checks": [{"for": ["(CH₃)", "(NH₂)", "(OCH₃)"], "about": "Plane-wave PAW DFT on slabs in VASP 6.6.1, with no zero-point terms. A learned potential proposed the structures, r²SCAN+rVV10 converged them, and any other method is a single point on those. Where 17 saddles from the same search were set against experiments, mostly for small molecules on silicon and metals, r²SCAN+rVV10's energy from the gas was off by 0.38 eV on average (70% of their mean size), and too low in 16. Against seven measured activation energies of eliminations from silanes, halodisilanes and germanes in the gas, r²SCAN+rVV10 with zero-point terms was off by 0.18 eV on average (8%), and missed our mark on the changes between like reactions (0.28 eV off, or about 100% of their mean size). On those molecules ωB97M-V (7%) and CCSD(T) (5%) met our marks. The highest step of one atom's removal didn't predict the measured activation energies of eight whole etches of Si and SiO₂, and missed our mark. Three of those, all by halogens or their atoms, had a stage for which no path to a stable product was found, and the other five were off by 0.8 eV on average (about 80%). These checks, and any counts of repeated searches, are from calculations in our DFT code, another code. The quickest 26 of 28 steps that were searched afresh in both codes had the same sort of outcome, though in one a search found only a part of the path. Their r²SCAN+rVV10 barriers and other energies differed by a mean 0.018 eV (under 2%), and by at most 0.05 eV but for two reaction energies (0.13 and 0.28 eV), whose searches probably found different products. The other 2 weren't compared. RPBE has no dispersion term, so can put a state that dispersion binds, as it does a large adsorbed molecule, far too high. The methods' agreement is therefore also counted without it. A value “on a cluster” is a hybrid's on the slab, corrected to the named method on a cluster that is cut from it, and so isn't independent of that hybrid's."}, {"for": ["Br"], "about": "Plane-wave PAW DFT on slabs in VASP 6.6.1, with no zero-point terms. A learned potential proposed the structures, r²SCAN+rVV10 converged them, and any other method is a single point on those. Where 17 saddles from the same search were set against experiments, mostly for small molecules on silicon and metals, r²SCAN+rVV10's energy from the gas was off by 0.38 eV on average (70% of their mean size), and too low in 16. Against seven measured activation energies of eliminations from silanes, halodisilanes and germanes in the gas, r²SCAN+rVV10 with zero-point terms was off by 0.18 eV on average (8%), and missed our mark on the changes between like reactions (0.28 eV off, or about 100% of their mean size). On those molecules ωB97M-V (7%) and CCSD(T) (5%) met our marks. The highest step of one atom's removal didn't predict the measured activation energies of eight whole etches of Si and SiO₂, and missed our mark. Three of those, all by halogens or their atoms, had a stage for which no path to a stable product was found, and the other five were off by 0.8 eV on average (about 80%). These checks, and any counts of repeated searches, are from calculations in our DFT code, another code. The quickest 26 of 28 steps that were searched afresh in both codes had the same sort of outcome, though in one a search found only a part of the path. Their r²SCAN+rVV10 barriers and other energies differed by a mean 0.018 eV (under 2%), and by at most 0.05 eV but for two reaction energies (0.13 and 0.28 eV), whose searches probably found different products. The other 2 weren't compared. RPBE has no dispersion term, so can put a state that dispersion binds, as it does a large adsorbed molecule, far too high. The methods' agreement is therefore also counted without it."}], "members": [{"member": "(CH₃)", "note": "Its own record lists a doubt.", "r²SCAN+rVV10": 1.81, "CCSD(T) on a cluster": 2.11, "HSE06-D3(BJ)": 1.95, "rev-vdW-DF2": 1.68, "RPBE": 2.14, "ωB97M-V on a cluster": 1.99}, {"member": "(NH₂)", "note": "Its own record lists a doubt.", "r²SCAN+rVV10": 1.65, "CCSD(T) on a cluster": 1.84, "HSE06-D3(BJ)": 1.78, "rev-vdW-DF2": 1.55, "RPBE": 1.92, "ωB97M-V on a cluster": 1.78}, {"member": "(OCH₃)", "r²SCAN+rVV10": 1.79, "CCSD(T) on a cluster": 2.09, "HSE06-D3(BJ)": 1.94, "rev-vdW-DF2": 1.68, "RPBE": 2.01, "ωB97M-V on a cluster": 2.0}, {"member": "Br", "note": "Its own record lists a doubt. The path's end has H74 on the far side of Si37 from the bond that parted.", "r²SCAN+rVV10": 2.11, "HSE06-D3(BJ)": 2.2, "rev-vdW-DF2": 1.95, "RPBE": 2.36}], "agreement": {"margin": 0.03, "all methods but CCSD(T) on a cluster and RPBE and ωB97M-V on a cluster": {"on_each_member's_sign": {"agree": 4, "disagree": 0}, "on_each_pair's_order": {"agree": 5, "disagree": 0, "too_close_to_tell": 1}}, "all methods": {"on_each_member's_sign": {"agree": 4, "disagree": 0}, "on_each_pair's_order": {"agree": 5, "disagree": 0, "too_close_to_tell": 1}}, "HSE06-D3(BJ) against r²SCAN+rVV10": {"on_each_member's_sign": {"agree": 4, "disagree": 0}, "on_each_pair's_order": {"agree": 5, "disagree": 0, "too_close_to_tell": 1}, "mean_difference": 0.128, "mean_absolute_difference_as_percent_of_the_mean_size": 6.9, "mean_absolute_difference_in_changes_between_members_as_percent_of_their_mean_size": 13.6}, "rev-vdW-DF2 against r²SCAN+rVV10": {"on_each_member's_sign": {"agree": 4, "disagree": 0}, "on_each_pair's_order": {"agree": 5, "disagree": 0, "too_close_to_tell": 1}, "mean_difference": -0.125, "mean_absolute_difference_as_percent_of_the_mean_size": 6.8, "mean_absolute_difference_in_changes_between_members_as_percent_of_their_mean_size": 14.3}, "RPBE against r²SCAN+rVV10": {"on_each_member's_sign": {"agree": 4, "disagree": 0}, "on_each_pair's_order": {"agree": 5, "disagree": 0, "too_close_to_tell": 1}, "mean_difference": 0.267, "mean_absolute_difference_as_percent_of_the_mean_size": 14.5, "mean_absolute_difference_in_changes_between_members_as_percent_of_their_mean_size": 25.0}, "CCSD(T) on a cluster against r²SCAN+rVV10": {"on_each_member's_sign": {"agree": 3, "disagree": 0}, "on_each_pair's_order": {"agree": 2, "disagree": 0, "too_close_to_tell": 1}, "mean_difference": 0.263, "mean_absolute_difference_as_percent_of_the_mean_size": 15.0, "mean_absolute_difference_in_changes_between_members_as_percent_of_their_mean_size": 68.7}, "ωB97M-V on a cluster against r²SCAN+rVV10": {"on_each_member's_sign": {"agree": 3, "disagree": 0}, "on_each_pair's_order": {"agree": 2, "disagree": 0, "too_close_to_tell": 1}, "mean_difference": 0.173, "mean_absolute_difference_as_percent_of_the_mean_size": 9.9, "mean_absolute_difference_in_changes_between_members_as_percent_of_their_mean_size": 50.0}}}, {"quantity": "the largest rise on the whole way from the reactants to the products, any desorption included, in eV", "methods_and_checks": [{"for": ["(CH₃)", "(NH₂)", "(OCH₃)"], "about": "Plane-wave PAW DFT on slabs in VASP 6.6.1, with no zero-point terms. A learned potential proposed the structures, r²SCAN+rVV10 converged them, and any other method is a single point on those. Where 17 saddles from the same search were set against experiments, mostly for small molecules on silicon and metals, r²SCAN+rVV10's energy from the gas was off by 0.38 eV on average (70% of their mean size), and too low in 16. Against seven measured activation energies of eliminations from silanes, halodisilanes and germanes in the gas, r²SCAN+rVV10 with zero-point terms was off by 0.18 eV on average (8%), and missed our mark on the changes between like reactions (0.28 eV off, or about 100% of their mean size). On those molecules ωB97M-V (7%) and CCSD(T) (5%) met our marks. The highest step of one atom's removal didn't predict the measured activation energies of eight whole etches of Si and SiO₂, and missed our mark. Three of those, all by halogens or their atoms, had a stage for which no path to a stable product was found, and the other five were off by 0.8 eV on average (about 80%). These checks, and any counts of repeated searches, are from calculations in our DFT code, another code. The quickest 26 of 28 steps that were searched afresh in both codes had the same sort of outcome, though in one a search found only a part of the path. Their r²SCAN+rVV10 barriers and other energies differed by a mean 0.018 eV (under 2%), and by at most 0.05 eV but for two reaction energies (0.13 and 0.28 eV), whose searches probably found different products. The other 2 weren't compared. RPBE has no dispersion term, so can put a state that dispersion binds, as it does a large adsorbed molecule, far too high. The methods' agreement is therefore also counted without it. A value “on a cluster” is a hybrid's on the slab, corrected to the named method on a cluster that is cut from it, and so isn't independent of that hybrid's."}, {"for": ["Br"], "about": "Plane-wave PAW DFT on slabs in VASP 6.6.1, with no zero-point terms. A learned potential proposed the structures, r²SCAN+rVV10 converged them, and any other method is a single point on those. Where 17 saddles from the same search were set against experiments, mostly for small molecules on silicon and metals, r²SCAN+rVV10's energy from the gas was off by 0.38 eV on average (70% of their mean size), and too low in 16. Against seven measured activation energies of eliminations from silanes, halodisilanes and germanes in the gas, r²SCAN+rVV10 with zero-point terms was off by 0.18 eV on average (8%), and missed our mark on the changes between like reactions (0.28 eV off, or about 100% of their mean size). On those molecules ωB97M-V (7%) and CCSD(T) (5%) met our marks. The highest step of one atom's removal didn't predict the measured activation energies of eight whole etches of Si and SiO₂, and missed our mark. Three of those, all by halogens or their atoms, had a stage for which no path to a stable product was found, and the other five were off by 0.8 eV on average (about 80%). These checks, and any counts of repeated searches, are from calculations in our DFT code, another code. The quickest 26 of 28 steps that were searched afresh in both codes had the same sort of outcome, though in one a search found only a part of the path. Their r²SCAN+rVV10 barriers and other energies differed by a mean 0.018 eV (under 2%), and by at most 0.05 eV but for two reaction energies (0.13 and 0.28 eV), whose searches probably found different products. The other 2 weren't compared. RPBE has no dispersion term, so can put a state that dispersion binds, as it does a large adsorbed molecule, far too high. The methods' agreement is therefore also counted without it."}], "members": [{"member": "(CH₃)", "note": "Its own record lists a doubt.", "r²SCAN+rVV10": 1.81, "CCSD(T) on a cluster": 2.11, "HSE06-D3(BJ)": 1.95, "rev-vdW-DF2": 1.68, "RPBE": 2.17, "ωB97M-V on a cluster": 1.99}, {"member": "(NH₂)", "note": "Its own record lists a doubt.", "r²SCAN+rVV10": 1.65, "CCSD(T) on a cluster": 1.84, "HSE06-D3(BJ)": 1.78, "rev-vdW-DF2": 1.55, "RPBE": 1.92, "ωB97M-V on a cluster": 1.78}, {"member": "(OCH₃)", "r²SCAN+rVV10": 1.79, "CCSD(T) on a cluster": 2.09, "HSE06-D3(BJ)": 1.94, "rev-vdW-DF2": 1.68, "RPBE": 2.01, "ωB97M-V on a cluster": 2.0}, {"member": "Br", "note": "Its own record lists a doubt. The path's end has H74 on the far side of Si37 from the bond that parted.", "r²SCAN+rVV10": 2.11, "HSE06-D3(BJ)": 2.2, "rev-vdW-DF2": 1.95, "RPBE": 2.36}], "agreement": {"margin": 0.03, "all methods but CCSD(T) on a cluster and RPBE and ωB97M-V on a cluster": {"on_each_member's_sign": {"agree": 4, "disagree": 0}, "on_each_pair's_order": {"agree": 5, "disagree": 0, "too_close_to_tell": 1}}, "all methods": {"on_each_member's_sign": {"agree": 4, "disagree": 0}, "on_each_pair's_order": {"agree": 5, "disagree": 0, "too_close_to_tell": 1}}, "HSE06-D3(BJ) against r²SCAN+rVV10": {"on_each_member's_sign": {"agree": 4, "disagree": 0}, "on_each_pair's_order": {"agree": 5, "disagree": 0, "too_close_to_tell": 1}, "mean_difference": 0.128, "mean_absolute_difference_as_percent_of_the_mean_size": 6.9, "mean_absolute_difference_in_changes_between_members_as_percent_of_their_mean_size": 13.6}, "rev-vdW-DF2 against r²SCAN+rVV10": {"on_each_member's_sign": {"agree": 4, "disagree": 0}, "on_each_pair's_order": {"agree": 5, "disagree": 0, "too_close_to_tell": 1}, "mean_difference": -0.125, "mean_absolute_difference_as_percent_of_the_mean_size": 6.8, "mean_absolute_difference_in_changes_between_members_as_percent_of_their_mean_size": 14.3}, "RPBE against r²SCAN+rVV10": {"on_each_member's_sign": {"agree": 4, "disagree": 0}, "on_each_pair's_order": {"agree": 5, "disagree": 0, "too_close_to_tell": 1}, "mean_difference": 0.275, "mean_absolute_difference_as_percent_of_the_mean_size": 14.9, "mean_absolute_difference_in_changes_between_members_as_percent_of_their_mean_size": 31.4}, "CCSD(T) on a cluster against r²SCAN+rVV10": {"on_each_member's_sign": {"agree": 3, "disagree": 0}, "on_each_pair's_order": {"agree": 2, "disagree": 0, "too_close_to_tell": 1}, "mean_difference": 0.263, "mean_absolute_difference_as_percent_of_the_mean_size": 15.0, "mean_absolute_difference_in_changes_between_members_as_percent_of_their_mean_size": 68.7}, "ωB97M-V on a cluster against r²SCAN+rVV10": {"on_each_member's_sign": {"agree": 3, "disagree": 0}, "on_each_pair's_order": {"agree": 2, "disagree": 0, "too_close_to_tell": 1}, "mean_difference": 0.173, "mean_absolute_difference_as_percent_of_the_mean_size": 9.9, "mean_absolute_difference_in_changes_between_members_as_percent_of_their_mean_size": 50.0}}}, {"quantity": "the saddle's energy from the gas, in eV", "methods_and_checks": [{"for": ["(CH₃)", "(NH₂)", "(OCH₃)"], "about": "Plane-wave PAW DFT on slabs in VASP 6.6.1, with no zero-point terms. A learned potential proposed the structures, r²SCAN+rVV10 converged them, and any other method is a single point on those. Where 17 saddles from the same search were set against experiments, mostly for small molecules on silicon and metals, r²SCAN+rVV10's energy from the gas was off by 0.38 eV on average (70% of their mean size), and too low in 16. Against seven measured activation energies of eliminations from silanes, halodisilanes and germanes in the gas, r²SCAN+rVV10 with zero-point terms was off by 0.18 eV on average (8%), and missed our mark on the changes between like reactions (0.28 eV off, or about 100% of their mean size). On those molecules ωB97M-V (7%) and CCSD(T) (5%) met our marks. The highest step of one atom's removal didn't predict the measured activation energies of eight whole etches of Si and SiO₂, and missed our mark. Three of those, all by halogens or their atoms, had a stage for which no path to a stable product was found, and the other five were off by 0.8 eV on average (about 80%). These checks, and any counts of repeated searches, are from calculations in our DFT code, another code. The quickest 26 of 28 steps that were searched afresh in both codes had the same sort of outcome, though in one a search found only a part of the path. Their r²SCAN+rVV10 barriers and other energies differed by a mean 0.018 eV (under 2%), and by at most 0.05 eV but for two reaction energies (0.13 and 0.28 eV), whose searches probably found different products. The other 2 weren't compared. RPBE has no dispersion term, so can put a state that dispersion binds, as it does a large adsorbed molecule, far too high. The methods' agreement is therefore also counted without it. A value “on a cluster” is a hybrid's on the slab, corrected to the named method on a cluster that is cut from it, and so isn't independent of that hybrid's."}, {"for": ["Br"], "about": "Plane-wave PAW DFT on slabs in VASP 6.6.1, with no zero-point terms. A learned potential proposed the structures, r²SCAN+rVV10 converged them, and any other method is a single point on those. Where 17 saddles from the same search were set against experiments, mostly for small molecules on silicon and metals, r²SCAN+rVV10's energy from the gas was off by 0.38 eV on average (70% of their mean size), and too low in 16. Against seven measured activation energies of eliminations from silanes, halodisilanes and germanes in the gas, r²SCAN+rVV10 with zero-point terms was off by 0.18 eV on average (8%), and missed our mark on the changes between like reactions (0.28 eV off, or about 100% of their mean size). On those molecules ωB97M-V (7%) and CCSD(T) (5%) met our marks. The highest step of one atom's removal didn't predict the measured activation energies of eight whole etches of Si and SiO₂, and missed our mark. Three of those, all by halogens or their atoms, had a stage for which no path to a stable product was found, and the other five were off by 0.8 eV on average (about 80%). These checks, and any counts of repeated searches, are from calculations in our DFT code, another code. The quickest 26 of 28 steps that were searched afresh in both codes had the same sort of outcome, though in one a search found only a part of the path. Their r²SCAN+rVV10 barriers and other energies differed by a mean 0.018 eV (under 2%), and by at most 0.05 eV but for two reaction energies (0.13 and 0.28 eV), whose searches probably found different products. The other 2 weren't compared. RPBE has no dispersion term, so can put a state that dispersion binds, as it does a large adsorbed molecule, far too high. The methods' agreement is therefore also counted without it."}], "members": [{"member": "(CH₃)", "note": "Its own record lists a doubt.", "r²SCAN+rVV10": 1.66, "CCSD(T) on a cluster": 1.96, "HSE06-D3(BJ)": 1.76, "rev-vdW-DF2": 1.52, "RPBE": 2.17, "ωB97M-V on a cluster": 1.84}, {"member": "(NH₂)", "note": "Its own record lists a doubt.", "r²SCAN+rVV10": 1.28, "CCSD(T) on a cluster": 1.6, "HSE06-D3(BJ)": 1.39, "rev-vdW-DF2": 1.18, "RPBE": 1.83, "ωB97M-V on a cluster": 1.52}, {"member": "(OCH₃)", "r²SCAN+rVV10": 1.44, "CCSD(T) on a cluster": 1.8, "HSE06-D3(BJ)": 1.57, "rev-vdW-DF2": 1.33, "RPBE": 1.97, "ωB97M-V on a cluster": 1.7}, {"member": "Br", "note": "Its own record lists a doubt. The path's end has H74 on the far side of Si37 from the bond that parted.", "r²SCAN+rVV10": 1.93, "HSE06-D3(BJ)": 1.98, "rev-vdW-DF2": 1.76, "RPBE": 2.37}], "agreement": {"margin": 0.03, "all methods but CCSD(T) on a cluster and RPBE and ωB97M-V on a cluster": {"on_each_member's_sign": {"agree": 4, "disagree": 0}, "on_each_pair's_order": {"agree": 6, "disagree": 0}}, "all methods": {"on_each_member's_sign": {"agree": 4, "disagree": 0}, "on_each_pair's_order": {"agree": 6, "disagree": 0}}, "HSE06-D3(BJ) against r²SCAN+rVV10": {"on_each_member's_sign": {"agree": 4, "disagree": 0}, "on_each_pair's_order": {"agree": 6, "disagree": 0}, "mean_difference": 0.0975, "mean_absolute_difference_as_percent_of_the_mean_size": 6.2, "mean_absolute_difference_in_changes_between_members_as_percent_of_their_mean_size": 11.5}, "rev-vdW-DF2 against r²SCAN+rVV10": {"on_each_member's_sign": {"agree": 4, "disagree": 0}, "on_each_pair's_order": {"agree": 6, "disagree": 0}, "mean_difference": -0.13, "mean_absolute_difference_as_percent_of_the_mean_size": 8.2, "mean_absolute_difference_in_changes_between_members_as_percent_of_their_mean_size": 11.1}, "RPBE against r²SCAN+rVV10": {"on_each_member's_sign": {"agree": 4, "disagree": 0}, "on_each_pair's_order": {"agree": 6, "disagree": 0}, "mean_difference": 0.508, "mean_absolute_difference_as_percent_of_the_mean_size": 32.2, "mean_absolute_difference_in_changes_between_members_as_percent_of_their_mean_size": 16.1}, "CCSD(T) on a cluster against r²SCAN+rVV10": {"on_each_member's_sign": {"agree": 3, "disagree": 0}, "on_each_pair's_order": {"agree": 3, "disagree": 0}, "mean_difference": 0.327, "mean_absolute_difference_as_percent_of_the_mean_size": 22.4, "mean_absolute_difference_in_changes_between_members_as_percent_of_their_mean_size": 15.8}, "ωB97M-V on a cluster against r²SCAN+rVV10": {"on_each_member's_sign": {"agree": 3, "disagree": 0}, "on_each_pair's_order": {"agree": 3, "disagree": 0}, "mean_difference": 0.227, "mean_absolute_difference_as_percent_of_the_mean_size": 15.5, "mean_absolute_difference_in_changes_between_members_as_percent_of_their_mean_size": 21.1}}}, {"quantity": "the adsorption energy, in eV", "methods_and_checks": [{"for": ["(CH₃)", "(NH₂)", "(OCH₃)"], "about": "Plane-wave PAW DFT on slabs in VASP 6.6.1, with no zero-point terms. A learned potential proposed the structures, r²SCAN+rVV10 converged them, and any other method is a single point on those. Where 17 saddles from the same search were set against experiments, mostly for small molecules on silicon and metals, r²SCAN+rVV10's energy from the gas was off by 0.38 eV on average (70% of their mean size), and too low in 16. Against seven measured activation energies of eliminations from silanes, halodisilanes and germanes in the gas, r²SCAN+rVV10 with zero-point terms was off by 0.18 eV on average (8%), and missed our mark on the changes between like reactions (0.28 eV off, or about 100% of their mean size). On those molecules ωB97M-V (7%) and CCSD(T) (5%) met our marks. The highest step of one atom's removal didn't predict the measured activation energies of eight whole etches of Si and SiO₂, and missed our mark. Three of those, all by halogens or their atoms, had a stage for which no path to a stable product was found, and the other five were off by 0.8 eV on average (about 80%). These checks, and any counts of repeated searches, are from calculations in our DFT code, another code. The quickest 26 of 28 steps that were searched afresh in both codes had the same sort of outcome, though in one a search found only a part of the path. Their r²SCAN+rVV10 barriers and other energies differed by a mean 0.018 eV (under 2%), and by at most 0.05 eV but for two reaction energies (0.13 and 0.28 eV), whose searches probably found different products. The other 2 weren't compared. RPBE has no dispersion term, so can put a state that dispersion binds, as it does a large adsorbed molecule, far too high. The methods' agreement is therefore also counted without it. A value “on a cluster” is a hybrid's on the slab, corrected to the named method on a cluster that is cut from it, and so isn't independent of that hybrid's."}, {"for": ["Br"], "about": "Plane-wave PAW DFT on slabs in VASP 6.6.1, with no zero-point terms. A learned potential proposed the structures, r²SCAN+rVV10 converged them, and any other method is a single point on those. Where 17 saddles from the same search were set against experiments, mostly for small molecules on silicon and metals, r²SCAN+rVV10's energy from the gas was off by 0.38 eV on average (70% of their mean size), and too low in 16. Against seven measured activation energies of eliminations from silanes, halodisilanes and germanes in the gas, r²SCAN+rVV10 with zero-point terms was off by 0.18 eV on average (8%), and missed our mark on the changes between like reactions (0.28 eV off, or about 100% of their mean size). On those molecules ωB97M-V (7%) and CCSD(T) (5%) met our marks. The highest step of one atom's removal didn't predict the measured activation energies of eight whole etches of Si and SiO₂, and missed our mark. Three of those, all by halogens or their atoms, had a stage for which no path to a stable product was found, and the other five were off by 0.8 eV on average (about 80%). These checks, and any counts of repeated searches, are from calculations in our DFT code, another code. The quickest 26 of 28 steps that were searched afresh in both codes had the same sort of outcome, though in one a search found only a part of the path. Their r²SCAN+rVV10 barriers and other energies differed by a mean 0.018 eV (under 2%), and by at most 0.05 eV but for two reaction energies (0.13 and 0.28 eV), whose searches probably found different products. The other 2 weren't compared. RPBE has no dispersion term, so can put a state that dispersion binds, as it does a large adsorbed molecule, far too high. The methods' agreement is therefore also counted without it."}], "members": [{"member": "(CH₃)", "note": "Its own record lists a doubt.", "r²SCAN+rVV10": -0.14, "CCSD(T) on a cluster": -0.15, "HSE06-D3(BJ)": -0.19, "rev-vdW-DF2": -0.16, "RPBE": 0.03, "ωB97M-V on a cluster": -0.15}, {"member": "(NH₂)", "note": "Its own record lists a doubt.", "r²SCAN+rVV10": -0.36, "CCSD(T) on a cluster": -0.24, "HSE06-D3(BJ)": -0.39, "rev-vdW-DF2": -0.36, "RPBE": -0.09, "ωB97M-V on a cluster": -0.26}, {"member": "(OCH₃)", "r²SCAN+rVV10": -0.35, "CCSD(T) on a cluster": -0.29, "HSE06-D3(BJ)": -0.37, "rev-vdW-DF2": -0.35, "RPBE": -0.04, "ωB97M-V on a cluster": -0.3}, {"member": "Br", "note": "Its own record lists a doubt. The path's end has H74 on the far side of Si37 from the bond that parted.", "r²SCAN+rVV10": -0.19, "HSE06-D3(BJ)": -0.22, "rev-vdW-DF2": -0.2, "RPBE": 0.02}], "agreement": {"margin": 0.03, "all methods but CCSD(T) on a cluster and RPBE and ωB97M-V on a cluster": {"on_each_member's_sign": {"agree": 4, "disagree": 0}, "on_each_pair's_order": {"agree": 4, "disagree": 0, "too_close_to_tell": 2}}, "all methods": {"on_each_member's_sign": {"agree": 2, "disagree": 0, "too_close_to_tell": 2}, "on_each_pair's_order": {"agree": 4, "disagree": 1, "too_close_to_tell": 1}}, "HSE06-D3(BJ) against r²SCAN+rVV10": {"on_each_member's_sign": {"agree": 4, "disagree": 0}, "on_each_pair's_order": {"agree": 4, "disagree": 0, "too_close_to_tell": 2}, "mean_difference": -0.0325, "mean_absolute_difference_as_percent_of_the_mean_size": 12.5, "mean_absolute_difference_in_changes_between_members_as_percent_of_their_mean_size": 11.0}, "rev-vdW-DF2 against r²SCAN+rVV10": {"on_each_member's_sign": {"agree": 4, "disagree": 0}, "on_each_pair's_order": {"agree": 5, "disagree": 0, "too_close_to_tell": 1}, "mean_difference": -0.0075, "mean_absolute_difference_as_percent_of_the_mean_size": 2.9, "mean_absolute_difference_in_changes_between_members_as_percent_of_their_mean_size": 8.5}, "RPBE against r²SCAN+rVV10": {"on_each_member's_sign": {"agree": 2, "disagree": 0, "too_close_to_tell": 2}, "on_each_pair's_order": {"agree": 4, "disagree": 0, "too_close_to_tell": 2}, "mean_difference": 0.24, "mean_absolute_difference_as_percent_of_the_mean_size": 92.3, "mean_absolute_difference_in_changes_between_members_as_percent_of_their_mean_size": 58.5}, "CCSD(T) on a cluster against r²SCAN+rVV10": {"on_each_member's_sign": {"agree": 3, "disagree": 0}, "on_each_pair's_order": {"agree": 2, "disagree": 0, "too_close_to_tell": 1}, "mean_difference": 0.0567, "mean_absolute_difference_as_percent_of_the_mean_size": 22.4, "mean_absolute_difference_in_changes_between_members_as_percent_of_their_mean_size": 59.1}, "ωB97M-V on a cluster against r²SCAN+rVV10": {"on_each_member's_sign": {"agree": 3, "disagree": 0}, "on_each_pair's_order": {"agree": 2, "disagree": 0, "too_close_to_tell": 1}, "mean_difference": 0.0467, "mean_absolute_difference_as_percent_of_the_mean_size": 18.8, "mean_absolute_difference_in_changes_between_members_as_percent_of_their_mean_size": 50.0}}}, {"quantity": "the reaction energy, in eV", "methods_and_checks": [{"for": ["(CH₃)", "(NH₂)", "(OCH₃)"], "about": "Plane-wave PAW DFT on slabs in VASP 6.6.1, with no zero-point terms. A learned potential proposed the structures, r²SCAN+rVV10 converged them, and any other method is a single point on those. Where 17 saddles from the same search were set against experiments, mostly for small molecules on silicon and metals, r²SCAN+rVV10's energy from the gas was off by 0.38 eV on average (70% of their mean size), and too low in 16. Against seven measured activation energies of eliminations from silanes, halodisilanes and germanes in the gas, r²SCAN+rVV10 with zero-point terms was off by 0.18 eV on average (8%), and missed our mark on the changes between like reactions (0.28 eV off, or about 100% of their mean size). On those molecules ωB97M-V (7%) and CCSD(T) (5%) met our marks. The highest step of one atom's removal didn't predict the measured activation energies of eight whole etches of Si and SiO₂, and missed our mark. Three of those, all by halogens or their atoms, had a stage for which no path to a stable product was found, and the other five were off by 0.8 eV on average (about 80%). These checks, and any counts of repeated searches, are from calculations in our DFT code, another code. The quickest 26 of 28 steps that were searched afresh in both codes had the same sort of outcome, though in one a search found only a part of the path. Their r²SCAN+rVV10 barriers and other energies differed by a mean 0.018 eV (under 2%), and by at most 0.05 eV but for two reaction energies (0.13 and 0.28 eV), whose searches probably found different products. The other 2 weren't compared. RPBE has no dispersion term, so can put a state that dispersion binds, as it does a large adsorbed molecule, far too high. The methods' agreement is therefore also counted without it. A value “on a cluster” is a hybrid's on the slab, corrected to the named method on a cluster that is cut from it, and so isn't independent of that hybrid's."}, {"for": ["Br"], "about": "Plane-wave PAW DFT on slabs in VASP 6.6.1, with no zero-point terms. A learned potential proposed the structures, r²SCAN+rVV10 converged them, and any other method is a single point on those. Where 17 saddles from the same search were set against experiments, mostly for small molecules on silicon and metals, r²SCAN+rVV10's energy from the gas was off by 0.38 eV on average (70% of their mean size), and too low in 16. Against seven measured activation energies of eliminations from silanes, halodisilanes and germanes in the gas, r²SCAN+rVV10 with zero-point terms was off by 0.18 eV on average (8%), and missed our mark on the changes between like reactions (0.28 eV off, or about 100% of their mean size). On those molecules ωB97M-V (7%) and CCSD(T) (5%) met our marks. The highest step of one atom's removal didn't predict the measured activation energies of eight whole etches of Si and SiO₂, and missed our mark. Three of those, all by halogens or their atoms, had a stage for which no path to a stable product was found, and the other five were off by 0.8 eV on average (about 80%). These checks, and any counts of repeated searches, are from calculations in our DFT code, another code. The quickest 26 of 28 steps that were searched afresh in both codes had the same sort of outcome, though in one a search found only a part of the path. Their r²SCAN+rVV10 barriers and other energies differed by a mean 0.018 eV (under 2%), and by at most 0.05 eV but for two reaction energies (0.13 and 0.28 eV), whose searches probably found different products. The other 2 weren't compared. RPBE has no dispersion term, so can put a state that dispersion binds, as it does a large adsorbed molecule, far too high. The methods' agreement is therefore also counted without it."}], "members": [{"member": "(CH₃)", "note": "Its own record lists a doubt.", "r²SCAN+rVV10": 0.24, "CCSD(T) on a cluster": 0.28, "HSE06-D3(BJ)": 0.27, "rev-vdW-DF2": 0.24, "RPBE": 0.88, "ωB97M-V on a cluster": 0.13}, {"member": "(NH₂)", "note": "Its own record lists a doubt. It's to the lowest product found. The path's own is +0.04 eV in r²SCAN+rVV10. ", "r²SCAN+rVV10": -0.03, "HSE06-D3(BJ)": 0.02, "rev-vdW-DF2": 0.0, "RPBE": 0.62}, {"member": "(OCH₃)", "r²SCAN+rVV10": -0.14, "CCSD(T) on a cluster": -0.06, "HSE06-D3(BJ)": -0.08, "rev-vdW-DF2": -0.12, "RPBE": 0.51, "ωB97M-V on a cluster": -0.2}, {"member": "Br", "note": "Its own record lists a doubt. It's to the lowest product found. The path's own is +1.34 eV in r²SCAN+rVV10.", "r²SCAN+rVV10": 0.38, "HSE06-D3(BJ)": 0.39, "rev-vdW-DF2": 0.34, "RPBE": 0.96}], "agreement": {"margin": 0.03, "all methods but CCSD(T) on a cluster and RPBE and ωB97M-V on a cluster": {"on_each_member's_sign": {"agree": 3, "disagree": 0, "too_close_to_tell": 1}, "on_each_pair's_order": {"agree": 6, "disagree": 0}}, "all methods": {"on_each_member's_sign": {"agree": 2, "disagree": 1, "too_close_to_tell": 1}, "on_each_pair's_order": {"agree": 6, "disagree": 0}}, "HSE06-D3(BJ) against r²SCAN+rVV10": {"on_each_member's_sign": {"agree": 3, "disagree": 0, "too_close_to_tell": 1}, "on_each_pair's_order": {"agree": 6, "disagree": 0}, "mean_difference": 0.0375, "mean_absolute_difference_as_percent_of_the_mean_size": 19.0, "mean_absolute_difference_in_changes_between_members_as_percent_of_their_mean_size": 9.3}, "rev-vdW-DF2 against r²SCAN+rVV10": {"on_each_member's_sign": {"agree": 3, "disagree": 0, "too_close_to_tell": 1}, "on_each_pair's_order": {"agree": 6, "disagree": 0}, "mean_difference": 0.0025, "mean_absolute_difference_as_percent_of_the_mean_size": 11.4, "mean_absolute_difference_in_changes_between_members_as_percent_of_their_mean_size": 12.6}, "RPBE against r²SCAN+rVV10": {"on_each_member's_sign": {"agree": 2, "disagree": 1, "too_close_to_tell": 1}, "on_each_pair's_order": {"agree": 6, "disagree": 0}, "mean_difference": 0.63, "mean_absolute_difference_as_percent_of_the_mean_size": 319.0, "mean_absolute_difference_in_changes_between_members_as_percent_of_their_mean_size": 12.0}, "CCSD(T) on a cluster against r²SCAN+rVV10": {"on_each_member's_sign": {"agree": 2, "disagree": 0}, "on_each_pair's_order": {"agree": 1, "disagree": 0}, "mean_difference": 0.06, "mean_absolute_difference_as_percent_of_the_mean_size": 31.6, "mean_absolute_difference_in_changes_between_members_as_percent_of_their_mean_size": 10.5}, "ωB97M-V on a cluster against r²SCAN+rVV10": {"on_each_member's_sign": {"agree": 2, "disagree": 0}, "on_each_pair's_order": {"agree": 1, "disagree": 0}, "mean_difference": -0.085, "mean_absolute_difference_as_percent_of_the_mean_size": 44.7, "mean_absolute_difference_in_changes_between_members_as_percent_of_their_mean_size": 13.2}}}]}